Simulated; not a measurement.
{"formula": "Ag6Zn5", "space_group": "C2/m", "property": "plasma frequency and Fermi velocity", "method": {"name": "r²SCAN", "program": "The DFT code and BoltzTraP2 26.3.1", "known_error": "In our tests on 28 metals, its plasma frequencies missed the measured ones by 13% in the median and were mostly too high, most of all in the magnets Fe and FeSn, at 1.7 and 2.6 times the measured."}, "notes": ["BoltzTraP2 interpolated the bands from 886 irreducible k-points. The sums over the Fermi surface are at 300 K, without spin–orbit coupling. The plasma frequency is Drude's, unscreened. All electrons are taken to have one mean free path λ, which isn't calculated. Correlations that make electrons heavier are left out."], "structure": {"cell": {"a": 8.077, "b": 10.376, "c": 4.701, "beta": 115.19}, "sites": [["Ag", "4i", 0.309, 0, 0.8719], ["Ag", "8j", 0.1913, 0.3538, 0.6346], ["Zn", "2a", 0, 0, 0], ["Zn", "4g", 0, 0.2726, 0], ["Zn", "4h", 0, 0.1299, 0.5]], "relaxed_in": "r²SCAN", "starting_structure": "a calculated one from the Alexandria database"}, "values": {"plasma_frequency_eV": 6.95, "rms_fermi_velocity_1e5_m_per_s": 10.9, "resistivity_times_mean_free_path_1e-16_ohm_m2": 11.6, "lowest_plasma_frequency_eV": 5.87, "highest_plasma_frequency_eV": 7.45, "resistivity_times_mean_free_path_along_best_axis_1e-16_ohm_m2": 10.3, "resistivity_times_mean_free_path_along_worst_axis_1e-16_ohm_m2": 15.4}, "ground_state": {"method": "r²SCAN", "program": "dft", "energy_above_hull_meV_per_atom": 56, "magnetic_order": "none"}, "notes_on_the_results": {"notes": ["The plasma frequency is 7.45 eV along b, 7.41 at 12° from c and 5.87 at 12° from the normal to the bc plane, with a root mean square of 6.95. On their own k-mesh, these sums have 0.25 states per eV and atom at the Fermi level.", "The resistivity times λ is 10.3 × 10⁻¹⁶ Ω m² at 13° from c, 10.5 along b and 15.4 at 13° from the normal to the bc plane, with a harmonic mean of 11.6."]}, "run_times": {"this_property": ["r²SCAN single point with band energies, 5 runs (11 atoms, 288 k-points): from 9 s (bands at 126 k-points) to 40 s (bands at 320 k-points) on 16 vCPUs, summing to 2.2 min.", "BoltzTraP2, band interpolation and Boltzmann transport, 3 runs (11 atoms, 6 bands): from 12 s (126 irreducible k-points) to 12 s (886 irreducible k-points) on 4 vCPUs (Intel Xeon), summing to 36 s.", "Together these used 38 vCPU-minutes."]}}